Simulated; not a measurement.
{"formula": "BeTe", "space_group": "P6_3mc", "property": "self-trapping of a carrier as a small polaron", "of": {"carrier": "hole"}, "method": {"name": "r²SCAN supercell at one k-point, searched from several distortions in PBEsol, with the carrier's self-interaction avoided by taking its energy from an orbital of the distorted, neutral cell and its forces from a run with a twentieth of it", "program": "VASP 6.6.1, with our DFT code for the permittivities", "known_error": "In 34 cases in oxides and halides, of which only three were free holes, it agreed with measurement on whether a carrier traps itself."}, "notes": ["A starting distortion around a single atom was calculated for Te, and for no other element.", "The values leave out spin–orbit coupling.", "The remaining notes are on the crystal's structure and ground state.", "The gap in r²SCAN is typically 20 to 30% too narrow, by our tests.", "With spin–orbit coupling a gap in r²SCAN is usually too narrow, so it needn't be nearer the real one than the gap without."], "values": {"trapping_energy_eV": 0.0}, "structure": {"cell": {"a": 3.987, "c": 6.582}, "sites": [["Be", "2b", "1/3", "2/3", 0], ["Te", "2b", "1/3", "2/3", 0.3736]], "relaxed_in": "r²SCAN", "starting_structure": "a calculated one from the Materials Project"}, "ground_state": {"method": "r²SCAN", "program": "our DFT code", "energy_above_hull_meV_per_atom": 6, "magnetic_order": "none"}, "notes_on_the_results": {"notes": ["The supercell has 48 atoms, and its images lie 10.3 Å apart. In that cell, at one mean-value k-point, away from Γ, VASP relaxed two starting distortions with PBEsol, in which none bound the hole, and then the likeliest of them with r²SCAN. In r²SCAN, at that k-point, the undistorted cell's highest filled orbital is 85% on Te and 15% on Be, counting only what lies within spheres about the atoms.", "No self-trapped hole was found. From the likeliest starting structure it spread too far to count as localised in both functionals, even when the forces that it exerts on the atoms were artificially increased. So the trapping energy is given as 0. A large polaron, wider than the cell, isn't ruled out.", "The remaining notes are on the crystal's structure and ground state.", "The crystal lies 6 meV per atom above another structure of this formula, one from the Materials Project in space group F-43m."]}, "run_times": {"this_property": ["Our DFT code, r²SCAN single point (4 atoms, 144 k-points): 3 s on 4 vCPUs (AMD EPYC).", "Our DFT code, r²SCAN DFPT Γ-point phonons, permittivity and Born charges with their ground state (4 atoms, 144 k-points, 600-point k-mesh for the density and further k-points of its own for the field's response): 31 s on 4 vCPUs (AMD EPYC)."]}}